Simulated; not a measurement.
{"formula": "K8Li3Cr4O16", "space_group": "P1", "property": "plasma frequency and Fermi velocity", "method": {"name": "r²SCAN+U (U = 1 eV on Cr)", "program": "The DFT code and BoltzTraP2 26.3.1", "known_error": "In our tests on 28 metals, its plasma frequencies missed the measured ones by 13% in the median and were mostly too high, most of all in the magnets Fe and FeSn, at 1.7 and 2.6 times the measured."}, "notes": ["BoltzTraP2 interpolated the bands from 626 irreducible k-points. The sums over the Fermi surface are at 300 K, without spin–orbit coupling. The plasma frequency is Drude's, unscreened. All electrons are taken to have one mean free path λ, which isn't calculated. Correlations that make electrons heavier are left out.", "These figures depend on the U, and this method can leave a real Mott insulator metallic.", "These are the figures of the magnetic order that is given, and can change much with that order.", "The remaining notes are on the crystal's structure and ground state.", "r²SCAN+U can choose the wrong magnetic order, or give one to a crystal that really has none."], "caution": "Some of these results are doubtful; see the notes after them.", "values": {"plasma_frequency_eV": 0.15, "rms_fermi_velocity_1e5_m_per_s": 0.24, "resistivity_times_mean_free_path_1e-16_ohm_m2": 546, "lowest_plasma_frequency_eV": 0.05, "highest_plasma_frequency_eV": 0.23, "resistivity_times_mean_free_path_along_best_axis_1e-16_ohm_m2": 247, "resistivity_times_mean_free_path_along_worst_axis_1e-16_ohm_m2": null, "spin_polarisation_of_current_percent": 100}, "structure": {"cell": {"a": 5.616, "b": 7.997, "c": 10.958, "alpha": 93.79, "beta": 91.84, "gamma": 89.77}, "sites": [["K", "1a", 0, 0, 0], ["K", "1a", 0.0051, 0.4953, 0.8136], ["K", "1a", 0.0239, 0.2381, 0.3655], ["K", "1a", 0.0349, 0.7088, 0.4929], ["K", "1a", 0.4792, 0.8271, 0.8044], ["K", "1a", 0.5179, 0.2719, 0.9679], ["K", "1a", 0.527, 0.0053, 0.4846], ["K", "1a", 0.5405, 0.5098, 0.3011], ["Li", "1a", 0.4062, 0.236, 0.6985], ["Li", "1a", 0.5843, 0.7226, 0.0808], ["Li", "1a", 0.9524, 0.7909, 0.2217], ["Cr", "1a", 0.0737, 0.5197, 0.1071], ["Cr", "1a", 0.4632, 0.9917, 0.2003], ["Cr", "1a", 0.5665, 0.489, 0.6004], ["Cr", "1a", 0.9619, 0.0345, 0.7018], ["O", "1a", 0.0263, 0.0267, 0.5529], ["O", "1a", 0.0462, 0.5547, 0.2625], ["O", "1a", 0.1563, 0.1603, 0.7868], ["O", "1a", 0.174, 0.9671, 0.2345], ["O", "1a", 0.3645, 0.5468, 0.0757], ["O", "1a", 0.4001, 0.3405, 0.5294], ["O", "1a", 0.4881, 0.9547, 0.0446], ["O", "1a", 0.5009, 0.6765, 0.5526], ["O", "1a", 0.5148, 0.4811, 0.7494], ["O", "1a", 0.5678, 0.1748, 0.2603], ["O", "1a", 0.6315, 0.8341, 0.2607], ["O", "1a", 0.6784, 0.1012, 0.7268], ["O", "1a", 0.8459, 0.4462, 0.5736], ["O", "1a", 0.9069, 0.6778, 0.0472], ["O", "1a", 0.975, 0.3374, 0.0433], ["O", "1a", 0.9877, 0.8367, 0.7464]], "relaxed_in": "r²SCAN+U (U = 1 eV on Cr)", "starting_structure": "a calculated one from the Alexandria database"}, "ground_state": {"method": "r²SCAN+U", "program": "dft", "energy_above_hull_meV_per_atom": 39, "magnetic_order": "ferromagnetic", "kind_of_order_is_decided_in_this_method": false}, "notes_on_the_results": {"notes": ["The plasma frequency is 0.23 eV at 4° from a, 0.12 at 4° from the normal to the ac plane and 0.05 at 2° from the normal to the ab plane, with a root mean square of 0.15.", "The resistivity times λ is 247 × 10⁻¹⁶ Ω m² at 3° from a, 818 at 3° from b and 4400 normal to the ab plane, with a harmonic mean of 546. A product of over 999 isn't given as a value, since it is only rough, and the k-mesh's noise can make it far too low.", "The mean plasma frequency is 0.15 eV for the majority spin and 0.00 eV for the minority spin, which add in squares. In these sums the two spins have 0.25 and 0.00 states per eV and atom. With one relaxation time, the current's spin polarisation is 100%, in favour of the majority spin.", "A plasma frequency under 0.2 eV may be mostly the k-mesh's noise.", "The remaining notes are on the crystal's structure and ground state.", "The magnetic order is undecided, since the lowest states are too close to rank with confidence.", "The ground state's Fermi level lies about 0.3 eV above a gap of about 2.2 eV, with 3 electrons between them for every 31 atoms.", "The crystal comes out as a metal with its U, which suits insulators: a U favours moments, and an order of charges or orbitals that would open a gap can be missed."]}, "run_times": {"this_property": ["r²SCAN+U single point with band energies, 5 runs (31 atoms, 240 k-points, spin-polarised): from 2.4 min (bands at 85 k-points) to 12 min (bands at 320 k-points) on 16 vCPUs, summing to 44 min.", "BoltzTraP2, band interpolation and Boltzmann transport, 3 runs (31 atoms, 5 bands): from 2 s (85 irreducible k-points) to 4 s (626 irreducible k-points) on 4 vCPUs (Intel Xeon), summing to 10 s.", "Together these used 12 vCPU-hours."]}}